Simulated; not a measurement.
{"subject": "A step of wet etching: the Si–Si bond of SiH₂(OH)–Si(SiH₃)(GeH₃)₂, attacked in water by H₂O₂, as an oxidant, with 3 further water molecules", "context": "The cluster is a free molecule that stands for one site of SiGe, with no lattice to hold it. The etchant is met in peroxide baths. Clusters and etchants are crossed systematically, so this needn't be a workable etch, and one step's rate isn't a film's etch rate.", "cluster_smiles": "O[SiH2:1][Si:2]([SiH3])([GeH3])[GeH3]", "etchant_smiles": "[OH:3][OH:4]", "numbered_atoms": "1 is the centre, 2 leaves it, and 3 or an atom like it attacks, and parts from 4. Protons on N, O, S and halogens are free to move, so the names are of the starting forms.", "total_charge": 0, "method": {"search": "A learned potential (OrbMol-v2), with a correction for the solvent that we fitted to DFT, searched at random for the complexes, intermediates and saddles, with protons passing directly or by way of the other molecules. It kept only paths on which the named etchant breaks the named bond, though a water may bind the centre too, and which leave the cluster's other bonds whole. So an attack by another of the molecules, on another bond or on a capping group may be faster. Most of that search ran on a quicker network that we taught to copy the potential, which then refined the lowest. All structures are closed shells, so no path by way of radicals, or of the solid's own electrons and holes, was searched.", "structures_and_vibrations": "B3LYP-D4 in PySCF, in a C-PCM continuum of water with SMD's radii (but at least 2 Å for metals), then converged the lowest candidates, followed each saddle downhill to both its ends by relaxations in short steps, and gave the vibrations, by differences of its forces. Its basis is def2-SVP on H to F, and def2-TZVP on heavier atoms without the main groups' f functions, with diffuse functions on N, chalcogens and halogens. Every structure, vibration and energy here is from DFT or beyond. ", "energies": "Final energies are single points by PySCF, in the def2-TZVPD basis with density fitting, in SMD's continuum of water at 25 °C, with SMD18's radii for Br and I and at least 2 Å for each metal. Elements past Kr have def2's scalar-relativistic core potentials, and there is no other relativity, no spin–orbit coupling and no counterpoise correction. The second continuum is C-PCM, with 1.2 times the van der Waals radii (1.32 Å for H, and at least 2.4 Å for metals) and no surface tensions. The values in a vacuum are on the same structures. There most ions with two or more negative charges don't bind their last electrons, which only the basis holds in. CCSD(T) is a composite estimate of its basis limit in a vacuum, with ωB97M-V's solvation energy added: Hartree–Fock in quadruple zeta, MP2's correlation extrapolated from triple and quadruple zeta (both by PySCF), and Psi4's DLPNO-CCSD(T) less its local MP2 in triple zeta, with its normal cut-offs, but for a tight one on pairs and looser ones on triples. The bases are jun-cc-pV(n+d)Z for H, B to F and Al to Cl, cc-pwCVnZ for the d block, and aug-cc-pwCVnZ less its highest diffuse shell for the heavier p block, with core potentials from Cu on. The d block's outer cores and the heavier p block's d shells are correlated, and other cores are frozen. On 14 small reactions of ours, the local approximation was 0.014 eV (0.6% of their mean size) from canonical CCSD(T) on average, and at most 0.04 eV (3%), and bound every complex a little too weakly.", "charges_and_bond_orders": "Charges, Wiberg's bond orders (both in intrinsic atomic orbitals) and frontier levels are ωB97M-V's in SMD. Atoms are numbered by their lines in that point's own structure, and angles are in degrees.", "free_energies": "A free energy adds to each method's energy the zero-point and thermal terms of a rigid rotor and harmonic oscillator, with Grimme's free-rotor entropy for soft modes, at 1 mol/L. Each state is the lowest arrangement that was found for it, with no symmetry number or entropy of conformers, so values are for one bond. Changes of conformer and of hydrogen bonds, the moves of protons away from an intermediate's centre or within the reactants' and products' complexes, and a metal's uptake of water are all taken to be fast.", "barriers_and_rates": "The barrier is the largest rise in free energy along the path, from the separate reactants, their complex, or any intermediate that is reached before that rise's top. B3LYP-D4, with estimated thermal terms, judges which minima off the path are so reached. But where such a minimum seemed deep enough to raise the barrier, and its way in lay within about 30 kJ/mol of that top, ωB97M-V at 25 °C settles it for all methods. Every method's barrier is along the path that is lowest by ωB97M-V, which needn't be its own lowest. Rates are Eyring's, with no tunnelling or recrossing. The continuum is that of pure water at 25 °C at every temperature, which is a rough stand-in for a hot or concentrated bath, and its own entropy is counted in the energy. Bringing molecules together costs a gas's entropy here, so a barrier from the separate reactants probably grows too fast with temperature, by roughly 15 kJ/mol in 100 K, and these rates give no reliable activation energy."}, "known_errors": "These calculations missed their check against measurements, in every method. On 31 measured rates of molecules in water, ωB97M-V's barriers are 13 kJ/mol (17%) off on average, which is over a hundredfold in rate. It orders 49 of 53 clearly different pairs of molecules' rates rightly, but its differences are about as far off as the measured ones are large. Against 19 etch rates of Si, Ge and their compounds, each taken as one site's barrier, it's 27 kJ/mol (30%) off, and orders only 16 of 21 clear pairs rightly, so it doesn't predict selectivities. Its 22 activation energies are 30 kJ/mol (51%) too low on average. No molecule tested an oxidation, fluoride's attack on Si, or any bond of Si or Ge but Si–O, and nothing tested HfO₂, ZrO₂, a low-k film or any III–V compound but AlN. For Si–Si and Si–H bonds, ωB97M-V's barriers are 4 kJ/mol (5%) off on average against five etch rates of silicon, in baths with no oxidant. In our oxidations by peroxides, ωB97M-V is on average 14 kJ/mol (about 12% of the barrier) above CCSD(T) at 100 highest saddles whose O–O is over 1.7 Å, by up to 49, but on average level with it at 292 shorter ones. So a barrier with a long O–O is probably too high, and its choice between two mechanisms with unlike O–O lengths is unreliable. The products' complex is the lowest oxidised form that was found, which may lie further steps beyond the last saddle. In our own tests, three new searches in place of the one, with an earlier and less thorough way of following them up, moved 102 barriers by 4 kJ/mol (6%) on average, 13 of them by over 10, and by at most 26. Converging and vibrating the structures again in a triple-zeta basis on every atom moved 21 smaller cases' barriers by 1.2 kJ/mol (1.4%) on average, and by at most 4. The forces leave out the grid's response. Adding it, on a finer grid, moved 34 structures' free energies by 0.3 kJ/mol on average (0.4% of a typical barrier), and by at most 3.", "separate_reactants": {"about": "The zero of every level is the cluster alone at 1 mol/L, and the etchant together with its waters at 1 mol/L, each in the continuum.", "cluster": {"centre": "Si2", "centre's_charge": 0.91, "centre's_neighbours": [{"atoms": "Si2–Si3", "group": "Si(Ge)(Ge)(Si), which leaves", "length_ang": 2.343, "bond_order": 0.95, "charge": -0.16}, {"atoms": "Si2–O1", "group": "OH", "length_ang": 1.67, "bond_order": 0.75, "charge": -0.91, "hydrogen_bonds_accepted": 0, "angle_from_the_leaving_atom": 111}, {"atoms": "Si2–H8", "group": "H", "length_ang": 1.483, "bond_order": 0.93, "charge": -0.15, "angle_from_the_leaving_atom": 112}, {"atoms": "Si2–H9", "group": "H", "length_ang": 1.49, "bond_order": 0.9, "charge": -0.17, "angle_from_the_leaving_atom": 110}], "highest_filled_eV": -9.358, "lowest_empty_eV": 0.706, "imaginary_modes_counted_as_real_per_cm": ["20i"]}, "etchant_with_its_waters": {"molecules": "H₂O₂ + 3 H₂O", "highest_filled_eV": -10.452}}, "mechanism": "oxidation in several steps", "lowest_path_found": [{"point": "the reactants' complex", "molecules": "Ge₂Si₃H₁₂O + H₂O₂ + 3 H₂O", "free_energy_at_25_C_kJ_per_mol": {"ωB97M-V": 25.4, "PBE0-D3(BJ)": 20.9, "r²SCAN-D4": 19.8, "LC-ωPBE-D3(BJ)": 27.0, "ωB97M-V in C-PCM": 29.5}, "energy_without_thermal_terms_by_ωB97M-V_kJ_per_mol": -38.1, "centre": "Si2", "centre's_charge": 0.9, "centre's_neighbours": [{"atoms": "Si2–Si3", "group": "Si(Ge)(Ge)(Si), which leaves", "length_ang": 2.342, "bond_order": 0.94, "charge": -0.16}, {"atoms": "Si2–O1", "group": "OH", "length_ang": 1.662, "bond_order": 0.75, "charge": -0.89, "hydrogen_bonds_accepted": 1, "angle_from_the_leaving_atom": 114}, {"atoms": "Si2–H13", "group": "H", "length_ang": 1.489, "bond_order": 0.91, "charge": -0.17, "angle_from_the_leaving_atom": 110}, {"atoms": "Si2–H14", "group": "H", "length_ang": 1.485, "bond_order": 0.93, "charge": -0.16, "angle_from_the_leaving_atom": 109}], "imaginary_modes_counted_as_real_per_cm": ["28i"]}, {"point": "saddle 1", "what": "Between the two ends of its descents, Si2–O7 forms, H12 moves from O9 to O10 and H26 moves from O7 to O9.", "unstable_mode_per_cm": "576i", "that_mode_mostly_changes": ["O9–H12", "O10–H12"], "free_energy_at_25_C_kJ_per_mol": {"ωB97M-V": 76.0, "PBE0-D3(BJ)": 72.4, "r²SCAN-D4": 62.1, "LC-ωPBE-D3(BJ)": 75.1, "ωB97M-V in C-PCM": 90.5}, "energy_without_thermal_terms_by_ωB97M-V_kJ_per_mol": 12.3, "note": "By ωB97M-V, with the thermal terms, it lies under a neighbouring minimum, and so is no barrier from that side.", "centre": "Si2", "centre's_charge": 0.92, "centre's_neighbours": [{"atoms": "Si2–Si3", "group": "Si(Ge)(Ge)(Si), which leaves", "length_ang": 2.388, "bond_order": 0.88, "charge": -0.16}, {"atoms": "Si2–O1", "group": "OH", "length_ang": 1.789, "bond_order": 0.53, "charge": -0.91, "hydrogen_bonds_accepted": 1, "angle_from_the_leaving_atom": 95}, {"atoms": "Si2–O7", "group": "O(O)", "length_ang": 1.898, "bond_order": 0.43, "charge": -0.53, "hydrogen_bonds_accepted": 1, "angle_from_the_leaving_atom": 93}, {"atoms": "Si2–H13", "group": "H", "length_ang": 1.493, "bond_order": 0.89, "charge": -0.19, "angle_from_the_leaving_atom": 112}, {"atoms": "Si2–H14", "group": "H", "length_ang": 1.493, "bond_order": 0.86, "charge": -0.2, "angle_from_the_leaving_atom": 126}], "other_changing_bonds": [{"atoms": "O7–H26", "length_ang": 1.564, "bond_order": 0.17}, {"atoms": "O9–H12", "length_ang": 1.235, "bond_order": 0.4}, {"atoms": "O9–H26", "length_ang": 1.024, "bond_order": 0.66}, {"atoms": "O10–H12", "length_ang": 1.189, "bond_order": 0.44}]}, {"point": "intermediate 1", "what": "an adduct", "molecules": "Ge₂Si₃H₁₃O₃⁻ + H₃O⁺ + 2 H₂O", "free_energy_at_25_C_kJ_per_mol": {"ωB97M-V": 76.4, "PBE0-D3(BJ)": 72.9, "r²SCAN-D4": 61.6, "LC-ωPBE-D3(BJ)": 77.9, "ωB97M-V in C-PCM": 86.4}, "energy_without_thermal_terms_by_ωB97M-V_kJ_per_mol": 9.9, "centre": "Si2", "centre's_charge": 0.92, "centre's_neighbours": [{"atoms": "Si2–Si3", "group": "Si(Ge)(Ge)(Si), which leaves", "length_ang": 2.392, "bond_order": 0.85, "charge": -0.16}, {"atoms": "Si2–O1", "group": "OH", "length_ang": 1.801, "bond_order": 0.52, "charge": -0.9, "hydrogen_bonds_accepted": 1, "angle_from_the_leaving_atom": 93}, {"atoms": "Si2–O7", "group": "O(O)", "length_ang": 1.885, "bond_order": 0.44, "charge": -0.54, "hydrogen_bonds_accepted": 1, "angle_from_the_leaving_atom": 83}, {"atoms": "Si2–H13", "group": "H", "length_ang": 1.491, "bond_order": 0.9, "charge": -0.19, "angle_from_the_leaving_atom": 115}, {"atoms": "Si2–H14", "group": "H", "length_ang": 1.488, "bond_order": 0.89, "charge": -0.2, "angle_from_the_leaving_atom": 128}], "imaginary_modes_counted_as_real_per_cm": ["26i"]}, {"point": "saddle 2", "what": "Between the two ends of its descents, H25 moves from O10 to O11 and H28 moves from O11 to O1.", "unstable_mode_per_cm": "485i", "that_mode_mostly_changes": ["O11–H25", "O10–H25"], "free_energy_at_25_C_kJ_per_mol": {"ωB97M-V": 74.0, "PBE0-D3(BJ)": 70.1, "r²SCAN-D4": 57.8, "LC-ωPBE-D3(BJ)": 74.2, "ωB97M-V in C-PCM": 89.3}, "energy_without_thermal_terms_by_ωB97M-V_kJ_per_mol": 10.1, "note": "By ωB97M-V, with the thermal terms, it lies under a neighbouring minimum, and so is no barrier from that side.", "centre": "Si2", "centre's_charge": 0.91, "centre's_neighbours": [{"atoms": "Si2–Si3", "group": "Si(Ge)(Ge)(Si), which leaves", "length_ang": 2.396, "bond_order": 0.85, "charge": -0.16}, {"atoms": "Si2–O1", "group": "OH", "length_ang": 1.812, "bond_order": 0.51, "charge": -0.89, "hydrogen_bonds_accepted": 1, "angle_from_the_leaving_atom": 94}, {"atoms": "Si2–O7", "group": "O(O)", "length_ang": 1.873, "bond_order": 0.45, "charge": -0.55, "hydrogen_bonds_accepted": 1, "angle_from_the_leaving_atom": 82}, {"atoms": "Si2–H13", "group": "H", "length_ang": 1.491, "bond_order": 0.9, "charge": -0.19, "angle_from_the_leaving_atom": 114}, {"atoms": "Si2–H14", "group": "H", "length_ang": 1.489, "bond_order": 0.89, "charge": -0.2, "angle_from_the_leaving_atom": 129}], "other_changing_bonds": [{"atoms": "O1–H28", "length_ang": 1.553, "bond_order": 0.18}, {"atoms": "O10–H25", "length_ang": 1.168, "bond_order": 0.46}, {"atoms": "O11–H25", "length_ang": 1.259, "bond_order": 0.38}, {"atoms": "O11–H28", "length_ang": 1.027, "bond_order": 0.66}]}, {"point": "intermediate 2", "what": "an adduct", "molecules": "Ge₂Si₃H₁₄O₃ + 3 H₂O", "free_energy_at_25_C_kJ_per_mol": {"ωB97M-V": 37.9, "PBE0-D3(BJ)": 43.5, "r²SCAN-D4": 39.2, "LC-ωPBE-D3(BJ)": 42.7, "ωB97M-V in C-PCM": 41.5}, "energy_without_thermal_terms_by_ωB97M-V_kJ_per_mol": -25.9, "centre": "Si2", "centre's_charge": 0.84, "centre's_neighbours": [{"atoms": "Si2–Si3", "group": "Si(Ge)(Ge)(Si), which leaves", "length_ang": 2.352, "bond_order": 0.94, "charge": -0.12}, {"atoms": "Si2–O1", "group": "OH₂", "length_ang": 2.351, "bond_order": 0.19, "charge": -0.75, "hydrogen_bonds_accepted": 0, "angle_from_the_leaving_atom": 87}, {"atoms": "Si2–O8", "group": "O(O)", "length_ang": 1.758, "bond_order": 0.57, "charge": -0.54, "hydrogen_bonds_accepted": 1, "angle_from_the_leaving_atom": 94}, {"atoms": "Si2–H13", "group": "H", "length_ang": 1.473, "bond_order": 0.92, "charge": -0.16, "angle_from_the_leaving_atom": 123}, {"atoms": "Si2–H14", "group": "H", "length_ang": 1.479, "bond_order": 0.92, "charge": -0.15, "angle_from_the_leaving_atom": 116}]}, {"point": "saddle 3", "what": "Between the two ends of its descents, Si3–O8 forms, Si2–Si3 breaks, O7–O8 breaks and H12 moves from O1 to O7.", "unstable_mode_per_cm": "422i", "that_mode_mostly_changes": ["O7–O8", "Si3–O8"], "free_energy_at_25_C_kJ_per_mol": {"ωB97M-V": 89.5, "PBE0-D3(BJ)": 75.9, "r²SCAN-D4": 45.4, "LC-ωPBE-D3(BJ)": 109.8, "ωB97M-V in C-PCM": 85.1}, "energy_without_thermal_terms_by_ωB97M-V_kJ_per_mol": 30.6, "centre": "Si2", "centre's_charge": 1.01, "centre's_neighbours": [{"atoms": "Si2–Si3", "group": "Si(Ge)(Ge)(Si), which leaves", "length_ang": 2.468, "bond_order": 0.69, "charge": -0.12}, {"atoms": "Si2–O1", "group": "OH₂", "length_ang": 1.885, "bond_order": 0.42, "charge": -0.72, "hydrogen_bonds_accepted": 0, "angle_from_the_leaving_atom": 165}, {"atoms": "Si2–O8", "group": "O(O)", "length_ang": 1.714, "bond_order": 0.66, "charge": -0.56, "hydrogen_bonds_accepted": 1, "angle_from_the_leaving_atom": 76}, {"atoms": "Si2–H13", "group": "H", "length_ang": 1.488, "bond_order": 0.86, "charge": -0.2, "angle_from_the_leaving_atom": 94}, {"atoms": "Si2–H14", "group": "H", "length_ang": 1.481, "bond_order": 0.89, "charge": -0.18, "angle_from_the_leaving_atom": 99}], "other_changing_bonds": [{"atoms": "Si3–O8", "length_ang": 2.64, "bond_order": 0.12}, {"atoms": "O7–O8", "length_ang": 1.628, "bond_order": 0.82}]}, {"point": "the products' complex", "molecules": "Ge₂Si₃H₁₂O₂ + 4 H₂O", "free_energy_at_25_C_kJ_per_mol": {"ωB97M-V": -480.1, "PBE0-D3(BJ)": -459.1, "r²SCAN-D4": -472.2, "LC-ωPBE-D3(BJ)": -468.8, "ωB97M-V in C-PCM": -478.7}, "energy_without_thermal_terms_by_ωB97M-V_kJ_per_mol": -546.6, "centre": "Si2", "centre's_charge": 1.37, "centre's_neighbours": [{"atoms": "Si2–Si3", "group": "Si(Ge)(Ge)(O)(Si), which leaves", "length_ang": 3.129, "bond_order": 0, "charge": 0.55}, {"atoms": "Si2–O1", "group": "OH", "length_ang": 1.64, "bond_order": 0.79, "charge": -0.9, "hydrogen_bonds_accepted": 1}, {"atoms": "Si2–O8", "group": "O(Si)", "length_ang": 1.652, "bond_order": 0.71, "charge": -0.99, "hydrogen_bonds_accepted": 1}, {"atoms": "Si2–H13", "group": "H", "length_ang": 1.481, "bond_order": 0.86, "charge": -0.2}, {"atoms": "Si2–H14", "group": "H", "length_ang": 1.475, "bond_order": 0.89, "charge": -0.19}]}], "barrier": {"at_25_C_kJ_per_mol": {"ωB97M-V": 89.5, "PBE0-D3(BJ)": 75.9, "r²SCAN-D4": 62.1, "LC-ωPBE-D3(BJ)": 109.8, "ωB97M-V in C-PCM": 90.5}, "range_over_the_methods_kJ_per_mol": 47.7, "that_range_as_percent_of_ωB97M-V's_barrier": 53, "by_ωB97M-V_it_runs": "from the separate reactants to saddle 3", "its_parts_by_ωB97M-V_kJ_per_mol": {"energy_in_a_vacuum": -36.0, "the_continuum": 66.6, "zero_point_energy": 2.6, "thermal_enthalpy": -1.7, "minus_T_times_entropy": 58.1}, "the_same_rise_by_the_structures'_B3LYP-D4_kJ_per_mol": 81.1}, "rates": [{"celsius": 25, "barrier_by_ωB97M-V_kJ_per_mol": 89.5, "log10_of_the_rate_per_second_with_1_mol_per_L_of_etchant": {"ωB97M-V": -2.9, "PBE0-D3(BJ)": -0.5, "r²SCAN-D4": 1.9, "LC-ωPBE-D3(BJ)": -6.4, "ωB97M-V in C-PCM": -3.1}, "log10_of_the_dilute_rate_constant_from_the_separate_reactants_by_ωB97M-V_L_per_mol_s": -2.9}, {"celsius": 80, "barrier_by_ωB97M-V_kJ_per_mol": 100.5, "log10_of_the_rate_per_second_with_1_mol_per_L_of_etchant": {"ωB97M-V": -2.0, "PBE0-D3(BJ)": 0.0, "r²SCAN-D4": 1.9, "LC-ωPBE-D3(BJ)": -5.0, "ωB97M-V in C-PCM": -2.3}}], "another_path": {"mechanism": "oxidation in several steps", "points": ["the reactants' complex", {"point": "saddle 4", "what": "Between the two ends of its descents, Si2–O8 forms, H25 moves from O8 to O11, H27 moves from O9 to O1 and H28 moves from O11 to O9.", "unstable_mode_per_cm": "597i", "that_mode_mostly_changes": ["O11–H28", "O9–H28"], "free_energy_at_25_C_kJ_per_mol": {"ωB97M-V": 79.7, "PBE0-D3(BJ)": 73.3, "r²SCAN-D4": 59.2, "LC-ωPBE-D3(BJ)": 82.2, "ωB97M-V in C-PCM": 90.6}, "energy_without_thermal_terms_by_ωB97M-V_kJ_per_mol": 27.7, "centre": "Si2", "centre's_charge": 0.97, "centre's_neighbours": [{"atoms": "Si2–Si3", "group": "Si(Ge)(Ge)(Si), which leaves", "length_ang": 2.38, "bond_order": 0.85, "charge": -0.15}, {"atoms": "Si2–O1", "group": "OH", "length_ang": 1.716, "bond_order": 0.65, "charge": -0.86, "hydrogen_bonds_accepted": 1, "angle_from_the_leaving_atom": 121}, {"atoms": "Si2–O8", "group": "O(O)", "length_ang": 1.88, "bond_order": 0.41, "charge": -0.53, "hydrogen_bonds_accepted": 1, "angle_from_the_leaving_atom": 85}, {"atoms": "Si2–H13", "group": "H", "length_ang": 1.549, "bond_order": 0.76, "charge": -0.29, "angle_from_the_leaving_atom": 89}, {"atoms": "Si2–H14", "group": "H", "length_ang": 1.496, "bond_order": 0.87, "charge": -0.21, "angle_from_the_leaving_atom": 122}], "other_changing_bonds": [{"atoms": "O1–H27", "length_ang": 1.534, "bond_order": 0.18}, {"atoms": "O8–H25", "length_ang": 1.538, "bond_order": 0.18}, {"atoms": "O9–H27", "length_ang": 1.029, "bond_order": 0.65}, {"atoms": "O9–H28", "length_ang": 1.198, "bond_order": 0.43}, {"atoms": "O11–H25", "length_ang": 1.028, "bond_order": 0.66}, {"atoms": "O11–H28", "length_ang": 1.22, "bond_order": 0.41}], "other_imaginary_modes_counted_as_real_per_cm": ["35i", "10i"]}, "intermediate 2", "saddle 3", "the products' complex"], "barrier_at_25_C_kJ_per_mol": {"ωB97M-V": 89.5, "PBE0-D3(BJ)": 75.9, "r²SCAN-D4": 59.2, "LC-ωPBE-D3(BJ)": 109.8, "ωB97M-V in C-PCM": 90.6}}, "net_reaction": {"about": "That bond's reaction with the neutral reagent, between separate molecules in the continuum with no explicit water, each at 1 mol/L but for water, which is pure. The path's own products may differ from these, as by taking up water. Against eight measured equilibria, ωB97M-V's net reactions are 28 kJ/mol (109%) too favourable for the four in which HF replaces a borate's OH, and 6 (47%) off on average for the rest.", "smiles": "OO + O[SiH2][Si]([SiH3])([GeH3])[GeH3] >> O + O[SiH2]O[Si]([SiH3])([GeH3])[GeH3]", "free_energy_at_25_C_kJ_per_mol": {"ωB97M-V": -501.8, "PBE0-D3(BJ)": -474.4, "r²SCAN-D4": -488.9, "LC-ωPBE-D3(BJ)": -489.8, "CCSD(T)": -509.9, "ωB97M-V in C-PCM": -502.3}, "energy_without_thermal_terms_by_ωB97M-V_kJ_per_mol": -517.9}, "other_saddles_or_held_points": {"about": "These are the structures' own B3LYP-D4 energies, with no thermal terms, above the reactants' complex. None is on the paths above.", "list": [{"between": ["the products' complex", "intermediate 1"], "is_a_saddle": true, "energy_kJ_per_mol": 72.3, "changing_bonds_ang": ["Si–Si 2.47", "Si–O 2.60", "O–O 1.63", "O–H 1.56", "O–H 1.02"]}]}, "starts_in_the_search": 8190, "series": ["SiH₂(OH) bound to a larger piece of Si or SiGe, in which what changes is the group that leaves", "SiH₂(OH)–Si(SiH₃)(GeH₃)₂ with each etchant"], "structures_ang": {"the separate cluster": ["O 0.926 -2.848 -0.877", "Si 1.531 -1.292 -0.911", "Si -0.009 0.227 -0.011", "Si 0.881 2.394 -0.012", "Ge -2.026 0.162 -1.299", "Ge -0.486 -0.453 2.234", "H 0.564 -3.176 -0.039", "H 1.805 -1.030 -2.345", "H 2.819 -1.220 -0.166", "H 2.142 2.446 0.775", "H -0.087 3.348 0.592", "H 1.176 2.843 -1.399", "H -3.086 1.110 -0.699", "H -1.758 0.593 -2.756", "H -2.608 -1.266 -1.314", "H 0.783 -0.387 3.109", "H -1.008 -1.906 2.251", "H -1.561 0.455 2.867"], "the reactants' complex": ["O 0.586 1.789 -0.690", "Si -0.963 1.539 -1.238", "Si -1.819 -0.580 -0.723", "Si -3.900 -0.764 -1.787", "Ge -2.172 -0.857 1.632", "Ge -0.388 -2.290 -1.604", "O 1.306 2.260 1.847", "O 1.008 1.215 2.792", "O 3.881 1.899 1.235", "O 1.789 -1.002 1.514", "O 2.815 0.230 -0.710", "H 4.379 1.384 1.889", "H -1.868 2.589 -0.693", "H -0.891 1.691 -2.713", "H -4.501 -2.095 -1.508", "H -4.843 0.281 -1.305", "H -3.761 -0.617 -3.261", "H -2.392 0.509 2.314", "H -3.430 -1.720 1.877", "H -0.980 -1.558 2.311", "H -1.215 -3.522 -2.028", "H 0.370 -1.772 -2.845", "H 0.652 -2.754 -0.564", "H 0.748 1.946 0.280", "H 1.238 0.375 2.293", "H 2.300 2.198 1.728", "H 3.682 1.266 0.507", "H 1.043 -1.565 1.259", "H 2.178 -0.692 0.662", "H 2.011 0.762 -0.925", "H 3.136 -0.144 -1.544"], "saddle 1": ["O 2.137 1.563 0.677", "Si 1.732 -0.180 0.695", "Si 0.128 -0.052 -1.070", "Si 1.215 -0.560 -3.083", "Ge -0.729 2.163 -1.409", "Ge -1.855 -1.398 -1.021", "O 1.227 -1.954 1.142", "O 1.225 -2.884 0.029", "O -0.990 -1.691 2.435", "O -1.730 0.611 2.279", "O 0.071 2.491 2.136", "H -1.343 -0.512 2.334", "H 3.053 -0.672 0.205", "H 1.445 -0.043 2.154", "H 0.348 -0.304 -4.267", "H 2.442 0.273 -3.245", "H 1.641 -1.985 -3.142", "H 0.371 3.249 -1.368", "H -1.428 2.282 -2.786", "H -1.785 2.539 -0.345", "H -2.464 -1.497 -2.441", "H -1.637 -2.840 -0.516", "H -2.938 -0.755 -0.124", "H 2.150 -3.186 0.012", "H -0.995 1.315 2.213", "H -0.151 -1.878 1.878", "H -1.695 -2.259 2.081", "H 0.850 2.255 1.558", "H -2.273 0.703 1.476", "H 2.330 1.962 -0.184", "H -0.352 3.246 1.698"], "intermediate 1": ["O 2.238 1.171 0.390", "Si 1.598 -0.503 0.567", "Si 0.041 -0.242 -1.229", "Si 1.301 0.107 -3.175", "Ge -1.380 1.677 -1.059", "Ge -1.413 -2.080 -1.716", "O 0.675 -2.127 0.817", "O 1.285 -2.918 1.888", "O -1.487 -1.160 2.063", "O -1.165 1.199 2.880", "O 0.583 2.636 1.820", "H -1.268 0.228 2.486", "H 2.859 -1.215 0.209", "H 1.397 -0.213 2.012", "H 0.449 0.473 -4.340", "H 2.285 1.210 -2.974", "H 2.072 -1.112 -3.546", "H -0.582 2.998 -0.973", "H -2.289 1.776 -2.308", "H -2.307 1.608 0.174", "H -0.632 -3.393 -1.946", "H -2.429 -2.334 -0.578", "H -2.239 -1.813 -3.000", "H 1.890 -3.498 1.393", "H -0.419 1.777 2.384", "H -0.708 -1.576 1.589", "H -2.228 -1.223 1.439", "H 1.231 2.143 1.225", "H -2.017 1.654 2.756", "H 2.508 1.464 -0.493", "H 0.150 3.287 1.246"], "saddle 2": ["O 1.960 1.562 0.714", "Si 1.699 -0.225 0.563", "Si 0.030 -0.022 -1.144", "Si 1.129 -0.448 -3.168", "Ge -0.899 2.178 -1.349", "Ge -1.891 -1.452 -1.125", "O 1.181 -2.024 0.495", "O 2.090 -2.859 1.285", "O -0.870 -1.808 2.276", "O -1.709 0.650 2.252", "O 0.009 2.361 2.193", "H -1.354 -0.310 2.250", "H 3.062 -0.538 0.046", "H 1.524 -0.252 2.041", "H 0.225 -0.297 -4.342", "H 2.273 0.486 -3.363", "H 1.676 -1.833 -3.199", "H 0.171 3.289 -1.258", "H -1.620 2.349 -2.708", "H -1.949 2.454 -0.248", "H -1.553 -2.938 -0.879", "H -2.900 -1.012 -0.039", "H -2.631 -1.366 -2.482", "H 2.747 -3.131 0.620", "H -0.867 1.457 2.205", "H -0.159 -1.970 1.599", "H -1.605 -2.386 2.017", "H 0.792 2.116 1.574", "H -2.261 0.741 1.456", "H 2.090 2.059 -0.108", "H -0.390 3.166 1.824"], "intermediate 2": ["O -0.321 -0.199 -2.667", "Si 0.925 0.925 -1.021", "Si -1.000 0.820 0.325", "Si -0.645 1.952 2.348", "Ge -1.729 -1.399 0.842", "Ge -2.791 1.934 -0.810", "O 3.258 1.880 -0.260", "O 1.916 1.622 0.254", "O 2.394 -0.709 1.783", "O 0.165 -2.775 -2.007", "O 2.082 -2.782 -0.038", "H -0.227 -1.168 -2.460", "H 1.736 -0.259 -1.354", "H 0.941 1.985 -2.052", "H -0.212 3.355 2.117", "H 0.383 1.274 3.182", "H -1.911 1.988 3.130", "H -2.844 -1.318 1.909", "H -0.588 -2.265 1.408", "H -2.314 -2.105 -0.398", "H -4.071 1.919 0.052", "H -2.428 3.403 -1.111", "H -3.109 1.235 -2.151", "H 3.276 2.854 -0.290", "H 2.046 -3.585 0.503", "H 0.822 -2.762 -1.266", "H 1.722 -0.734 2.481", "H 2.271 0.166 1.355", "H -0.633 -3.170 -1.624", "H -1.270 -0.039 -2.791", "H 2.152 -2.040 0.610"], "saddle 3": ["O 1.698 -0.001 -2.368", "Si 0.180 0.503 -1.371", "Si -1.408 1.019 0.446", "Si -0.937 2.844 1.824", "Ge -1.894 -0.885 1.812", "Ge -3.421 1.511 -0.769", "O 2.775 1.142 -0.381", "O 1.179 1.029 -0.081", "O 1.530 -3.185 0.136", "O 2.125 -2.518 -2.400", "O 1.843 -0.996 1.754", "H 2.487 0.405 -1.918", "H -0.411 -0.836 -1.642", "H -0.238 1.545 -2.337", "H -2.106 3.270 2.644", "H -0.515 4.018 1.009", "H 0.173 2.522 2.762", "H -1.777 -2.195 1.001", "H -3.326 -0.828 2.395", "H -0.925 -0.998 3.013", "H -3.314 2.869 -1.500", "H -3.699 0.432 -1.842", "H -4.658 1.574 0.156", "H 2.854 2.113 -0.368", "H 1.179 -1.024 2.460", "H 1.908 -2.812 -1.472", "H 2.107 -3.876 0.496", "H 1.648 -2.409 0.742", "H 1.497 -2.983 -2.975", "H 1.868 -1.018 -2.422", "H 1.578 -0.234 1.195"], "the products' complex": ["O 1.518 0.019 -2.271", "Si 0.492 1.209 -1.803", "Si -1.446 0.808 0.620", "Si -1.101 1.862 2.688", "Ge -1.992 -1.506 0.921", "Ge -3.256 1.866 -0.550", "O 3.977 -0.052 -0.967", "O -0.018 0.946 -0.254", "O 2.284 -0.163 1.227", "O 0.776 -2.471 -1.844", "O 1.672 -2.782 0.704", "H 3.184 0.006 -1.548", "H -0.711 1.265 -2.665", "H 1.267 2.464 -1.855", "H -0.819 3.311 2.505", "H 0.044 1.245 3.410", "H -2.326 1.713 3.518", "H -1.037 -2.218 1.902", "H -1.956 -2.253 -0.429", "H -3.423 -1.613 1.490", "H -4.454 2.019 0.409", "H -2.841 3.268 -1.046", "H -3.712 1.036 -1.767", "H 4.467 0.768 -1.127", "H 1.884 -1.848 0.962", "H 1.078 -2.626 -0.910", "H 1.512 0.280 0.830", "H 2.986 -0.064 0.541", "H -0.192 -2.521 -1.800", "H 1.220 -0.938 -2.161", "H 0.923 -3.029 1.268"], "saddle 4": ["O 1.391 0.150 -1.719", "Si 0.357 1.266 -0.926", "Si -1.219 0.519 0.693", "Si -3.327 1.353 0.109", "Ge -0.875 0.945 3.023", "Ge -1.360 -1.861 0.439", "O 2.892 1.796 0.135", "O 1.562 1.309 0.516", "O 2.331 -1.905 -0.516", "O 0.479 -0.814 -4.135", "O 2.317 -0.853 1.650", "H 1.037 -0.157 -2.587", "H -0.730 1.131 -2.021", "H 0.613 2.722 -1.155", "H -3.749 0.876 -1.236", "H -3.338 2.843 0.077", "H -4.369 0.923 1.083", "H -2.131 0.618 3.867", "H -0.530 2.430 3.281", "H 0.285 0.098 3.595", "H -1.169 -2.273 -1.040", "H -0.261 -2.574 1.260", "H -2.720 -2.433 0.901", "H 2.909 2.670 0.561", "H 1.969 0.049 1.299", "H -0.470 -0.633 -4.219", "H 1.953 -1.107 -1.046", "H 2.331 -1.482 0.604", "H 0.541 -1.783 -4.139", "H 1.667 -2.614 -0.575", "H 1.618 -1.209 2.224"]}, "run_times": ["search by a learned potential (OrbMol-v2) plus a model of solvation (31 atoms): 896 s on 32 vCPUs (AMD EPYC).", "convergence of saddles, with the descents to their ends, by B3LYP-D4 in C-PCM water, in PySCF, 6 runs (31 atoms): 698 to 3,098 s each on 16 vCPUs (AMD EPYC, Intel Xeon).", "relaxation of the lowest candidates by B3LYP-D4 in C-PCM water, in PySCF, 5 runs (31 atoms): 41 to 1,475 s each on 16 vCPUs (AMD EPYC, Intel Xeon).", "vibrations by B3LYP-D4 in C-PCM water, in PySCF, 8 runs (31 atoms): 866 to 1,464 s each on 32 vCPUs (AMD EPYC, Intel Xeon).", "def2-TZVPD single points in PySCF, in four functionals in SMD water, and in ωB97M-V also in C-PCM and a vacuum, 11 runs (31 atoms): 677 to 1,096 s each on 8 vCPUs (AMD EPYC, Intel Xeon).", "search by a learned potential (OrbMol-v2) plus a model of solvation, 3 runs (13 to 19 atoms): 121 to 196 s each on 16 vCPUs (AMD EPYC).", "relaxation of the lowest candidates by B3LYP-D4 in C-PCM water, in PySCF, 2 runs (18 to 19 atoms): 242 to 351 s each on 8 vCPUs (AMD EPYC, Intel Xeon).", "vibrations by B3LYP-D4 in C-PCM water, in PySCF, 2 runs (18 to 19 atoms): 360 to 491 s each on 16 vCPUs (AMD EPYC).", "relaxation of the lowest candidates by B3LYP-D4 in C-PCM water, in PySCF, 3 runs (3 to 13 atoms): 17 to 130 s each on 4 vCPUs (AMD EPYC).", "vibrations by B3LYP-D4 in C-PCM water, in PySCF, 3 runs (3 to 13 atoms): 7 to 184 s each on 4 vCPUs (AMD EPYC, Intel Xeon).", "search by a learned potential (OrbMol-v2) plus a model of solvation, 2 runs (3 to 4 atoms): 10 to 60 s each on 4 vCPUs (AMD EPYC).", "def2-TZVPD single points in PySCF, in four functionals in SMD water, and in ωB97M-V also in C-PCM and a vacuum, 5 runs (3 to 19 atoms): 18 to 397 s each on 4 vCPUs (AMD EPYC, Intel Xeon)."]}